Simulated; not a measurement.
{"material": "amorphous AlLaO₃ on Ge", "family": "amorphous insulators on silicon, germanium and other cubic channels", "design": {"channel": "Ge", "host": "Al", "guest": "La", "share": 0.5, "nitrogen": 0}, "what": "one cell of amorphous AlLaO₃", "formula": "Al21La21O63", "method": "Quenched from the melt with the learned potential PET-MAD, which also gave the vibrations, and relaxed with its cell in r²SCAN (our DFT code). The gap with vibrations is from one snapshot, so its difference from the gap at rest is noisy. A gap is at Γ. It passes over one filled level for every 20 anions, and up to as many empty ones that are spread over fewer than ten atoms. The optical permittivity is from r²SCAN in VASP.", "check_against_measurements": {"summary": "This method failed its check, against internal photoemission from one group on 12 channels and photoemission from seven groups on silicon. Between channels, a change in the insulator's conduction edge over the channel's valence edge was 0.68 eV off (root mean square), where 0.5 was allowed and predicting no change gives 0.70. A change of insulator was 0.69 eV off for electrons, against 0.64, and 0.87 for holes, against 0.92. Without silica, both were about twice as far off as predicting no change. Against internal photoemission, the conduction edges of insulators other than silica lay 0.5 eV too low on silicon, on average, and 0.5 eV too high on germanium. Barriers for holes were 0.7 eV too high on average, and Al₂O₃'s and HfO₂'s on silicon 0.9 to 2.3 eV too high. Nine of the alloy channels weren't compared, SiGe among them. The channel's gap, which the barrier for electrons subtracts, is unchecked, as are the density, the permittivity and the bonds.", "properties": {}}, "caveats": ["By our own rule, a cell is partly crystallised if its cations' strongest Bragg peak is over half a perfect crystal's. Glassy ones have 0.15 to 0.4 of it, and some lie between.", "The hybrid's gaps of these glasses can miss those of real films by about 2 eV either way. Silica's is 9.9 eV against a measured 8.9 (Afanas'ev and Stesmans, 2000)."], "quench_ps": 13.8, "partly_crystallised": false, "density_g_cm3": 4.666, "optical_permittivity_zz": 3.313, "gap_ev": {"r2scan": 4.232, "hse06": 5.27, "dielectric_dependent_pbe0": 6.474, "dielectric_dependent_pbe0_with_vibrations": 6.23}, "cations": {"Al": {"anions_around": 4.0, "median_bond_angstrom": 1.766}, "La": {"anions_around": 6.619, "median_bond_angstrom": 2.482}}, "largest_force_left_ev_angstrom": 0.41, "structure_from_learned_potential": {"lattice_angstrom": [[11.663, 0.0, 0.0], [0.0, 11.663, 0.0], [0.0, 0.0, 11.663]], "sites_fractional": [["O", 0.7876, 0.6053, 0.2847], ["La", 0.9855, 0.6965, 0.6771], ["O", 0.9853, 0.7035, 0.1291], ["O", 0.941, 0.7859, 0.4809], ["O", 0.9566, 0.6587, 0.8883], ["O", 0.7847, 0.9359, 0.1747], ["Al", 0.8018, 0.4796, 0.6848], ["Al", 0.6473, 0.8616, 0.1801], ["La", 0.7608, 0.7175, 0.4581], ["Al", 0.3921, 0.0809, 0.0749], ["Al", 0.9933, 0.7648, 0.9903], ["Al", 0.53, 0.8871, 0.4495], ["Al", 0.4568, 0.4334, 0.0681], ["O", 0.7544, 0.5355, 0.8179], ["O", 0.259, 0.1542, 0.0279], ["O", 0.8067, 0.2987, 0.982], ["Al", 0.4985, 0.2327, 0.8784], ["O", 0.5701, 0.4716, 0.1649], ["O", 0.1698, 0.6123, 0.7858], ["La", 0.1729, 0.6391, 0.2146], ["O", 0.9912, 0.4792, 0.1995], ["O", 0.7649, 0.1529, 0.2686], ["La", 0.4347, 0.7314, 0.045], ["Al", 0.8384, 0.0248, 0.2873], ["O", 0.1135, 0.0155, 0.7769], ["O", 0.8347, 0.5863, 0.5855], ["O", 0.4203, 0.7813, 0.4621], ["O", 0.3783, 0.6805, 0.2322], ["O", 0.8039, 0.5598, 0.0574], ["La", 0.9193, 0.458, 0.9376], ["La", 0.976, 0.2463, 0.5775], ["Al", 0.4354, 0.6616, 0.366], ["O", 0.3307, 0.3695, 0.1174], ["La", 0.1307, 0.9903, 0.1617], ["O", 0.638, 0.9367, 0.8163], ["O", 0.8803, 0.865, 0.9733], ["O", 0.3329, 0.7688, 0.8429], ["O", 0.1578, 0.8314, 0.6092], ["Al", 0.8446, 0.9905, 0.0429], ["O", 0.4796, 0.1554, 0.1712], ["La", 0.3566, 0.1541, 0.6199], ["O", 0.7638, 0.1752, 0.5824], ["La", 0.7526, 0.7178, 0.9168], ["La", 0.5239, 0.4281, 0.4894], ["O", 0.3358, 0.9409, 0.0648], ["La", 0.6595, 0.2759, 0.1528], ["O", 0.6283, 0.8592, 0.5607], ["Al", 0.0613, 0.3731, 0.2839], ["O", 0.6757, 0.4043, 0.6423], ["O", 0.4672, 0.5932, 0.664], ["Al", 0.2074, 0.296, 0.0664], ["O", 0.7256, 0.0779, 0.9882], ["O", 0.6379, 0.2187, 0.8055], ["La", 0.552, 0.5056, 0.818], ["O", 0.2377, 0.6432, 0.0351], ["O", 0.1832, 0.4536, 0.3312], ["O", 0.0041, 0.3148, 0.4097], ["O", 0.577, 0.6063, 0.3676], ["O", 0.865, 0.1304, 0.7995], ["O", 0.2638, 0.0685, 0.2796], ["Al", 0.6454, 0.5898, 0.2261], ["O", 0.3575, 0.5588, 0.4456], ["O", 0.3981, 0.2917, 0.7859], ["O", 0.2002, 0.0606, 0.5422], ["O", 0.3934, 0.9822, 0.7175], ["O", 0.4776, 0.0933, 0.939], ["Al", 0.2492, 0.4513, 0.4628], ["La", 0.337, 0.2454, 0.2885], ["Al", 0.1151, 0.9761, 0.633], ["La", 0.2193, 0.4066, 0.7775], ["O", 0.171, 0.8305, 0.2728], ["O", 0.9705, 0.0686, 0.0516], ["Al", 0.6632, 0.255, 0.6578], ["La", 0.287, 0.6673, 0.6237], ["O", 0.9766, 0.0063, 0.5774], ["Al", 0.9446, 0.9315, 0.4493], ["O", 0.919, 0.3932, 0.7227], ["Al", 0.6006, 0.9997, 0.945], ["O", 0.1241, 0.8216, 0.9442], ["O", 0.5988, 0.8798, 0.3188], ["O", 0.7975, 0.9709, 0.426], ["Al", 0.7646, 0.1915, 0.8909], ["La", 0.0401, 0.1631, 0.8817], ["O", 0.5668, 0.7001, 0.8697], ["Al", 0.2082, 0.6992, 0.9015], ["O", 0.8313, 0.7965, 0.7239], ["O", 0.1351, 0.2519, 0.7112], ["O", 0.1873, 0.4972, 0.5901], ["O", 0.9852, 0.9962, 0.3172], ["O", 0.5672, 0.3006, 0.3457], ["O", 0.4574, 0.0195, 0.4614], ["La", 0.5094, 0.8151, 0.722], ["O", 0.1238, 0.3465, 0.9505], ["O", 0.5353, 0.3284, 0.9867], ["O", 0.5759, 0.907, 0.056], ["La", 0.2671, 0.9241, 0.4125], ["La", 0.6317, 0.128, 0.4218], ["Al", 0.8919, 0.5903, 0.1759], ["O", 0.4337, 0.5389, 0.9684], ["O", 0.3365, 0.3282, 0.4814], ["O", 0.1321, 0.2722, 0.1938], ["La", 0.2767, 0.9591, 0.8718], ["O", 0.6308, 0.7151, 0.1434], ["O", 0.5397, 0.2319, 0.5777], ["La", 0.7865, 0.976, 0.6751]]}, "structure_after_r2scan": {"lattice_angstrom": [[11.908, 0.082, 0.54], [0.082, 11.782, -0.126], [0.54, -0.126, 11.42]], "sites_fractional": [["O", 0.7775, 0.6067, 0.2731], ["La", 0.9848, 0.6711, 0.6248], ["O", 0.9668, 0.68, 0.1042], ["O", 0.9557, 0.7523, 0.4366], ["O", 0.937, 0.6614, 0.8578], ["O", 0.7786, 0.9286, 0.1699], ["Al", 0.7821, 0.4772, 0.6676], ["Al", 0.6468, 0.8558, 0.1761], ["La", 0.7606, 0.7273, 0.4514], ["Al", 0.3916, 0.0728, 0.0911], ["Al", 0.9735, 0.7546, 0.9734], ["Al", 0.5291, 0.8881, 0.464], ["Al", 0.4921, 0.4237, 0.0851], ["O", 0.7486, 0.535, 0.8127], ["O", 0.2662, 0.1462, 0.0484], ["O", 0.8396, 0.2869, 0.9326], ["Al", 0.5186, 0.2337, 0.8933], ["O", 0.6021, 0.4628, 0.1736], ["O", 0.1864, 0.5785, 0.8298], ["La", 0.1526, 0.6714, 0.2494], ["O", 0.005, 0.5228, 0.2636], ["O", 0.7766, 0.143, 0.2618], ["La", 0.4357, 0.7384, 0.0587], ["Al", 0.8236, 0.003, 0.2955], ["O", 0.1222, 0.014, 0.7682], ["O", 0.8103, 0.5805, 0.5651], ["O", 0.4169, 0.7916, 0.4924], ["O", 0.3606, 0.7293, 0.2659], ["O", 0.8594, 0.4599, 0.0885], ["La", 0.9286, 0.4695, 0.89], ["La", 0.966, 0.2422, 0.5692], ["Al", 0.4256, 0.6791, 0.3845], ["O", 0.3647, 0.3493, 0.1085], ["La", 0.0588, 0.1366, 0.2188], ["O", 0.6487, 0.943, 0.8125], ["O", 0.8732, 0.8634, 0.959], ["O", 0.3233, 0.7698, 0.8559], ["O", 0.1327, 0.7999, 0.6371], ["Al", 0.8503, 0.9899, 0.0388], ["O", 0.4395, 0.106, 0.2284], ["La", 0.3462, 0.1324, 0.6303], ["O", 0.7671, 0.1818, 0.5603], ["La", 0.7481, 0.7471, 0.8523], ["La", 0.5035, 0.4312, 0.5042], ["O", 0.3437, 0.9325, 0.0832], ["La", 0.7401, 0.3105, 0.1182], ["O", 0.6195, 0.8547, 0.5697], ["Al", 0.0746, 0.399, 0.2909], ["O", 0.6595, 0.4002, 0.642], ["O", 0.4144, 0.5234, 0.6853], ["Al", 0.2409, 0.2965, 0.0472], ["O", 0.7431, 0.0806, 0.9765], ["O", 0.6469, 0.2045, 0.7927], ["La", 0.5432, 0.5075, 0.8256], ["O", 0.2456, 0.6627, 0.0698], ["O", 0.1929, 0.4598, 0.346], ["O", 0.0105, 0.289, 0.3718], ["O", 0.5614, 0.6152, 0.3737], ["O", 0.883, 0.1263, 0.7551], ["O", 0.2124, 0.1126, 0.3139], ["Al", 0.6398, 0.5935, 0.2346], ["O", 0.3475, 0.5752, 0.4604], ["O", 0.4154, 0.2983, 0.8194], ["O", 0.2379, 0.0062, 0.5432], ["O", 0.3766, 0.0072, 0.7751], ["O", 0.5014, 0.1057, 0.9737], ["Al", 0.2405, 0.4748, 0.482], ["La", 0.3232, 0.27, 0.3017], ["Al", 0.1217, 0.9498, 0.6257], ["La", 0.2484, 0.3994, 0.7553], ["O", 0.1444, 0.8472, 0.3459], ["O", 0.9708, 0.0732, 0.0404], ["Al", 0.6533, 0.249, 0.6398], ["La", 0.2852, 0.6793, 0.6534], ["O", 0.0017, 0.9767, 0.5452], ["Al", 0.0069, 0.8916, 0.4097], ["O", 0.9064, 0.4005, 0.6868], ["Al", 0.6162, 0.0064, 0.9512], ["O", 0.1105, 0.7984, 0.9453], ["O", 0.5878, 0.8879, 0.3188], ["O", 0.7918, 0.9388, 0.4298], ["Al", 0.7773, 0.1787, 0.8567], ["La", 0.042, 0.172, 0.8601], ["O", 0.5578, 0.7063, 0.8468], ["Al", 0.2113, 0.6864, 0.9289], ["O", 0.8292, 0.7949, 0.6732], ["O", 0.1247, 0.2542, 0.6886], ["O", 0.1556, 0.5377, 0.5974], ["O", 0.9702, 0.977, 0.291], ["O", 0.5127, 0.3089, 0.3408], ["O", 0.4633, 0.0218, 0.4821], ["La", 0.4952, 0.8543, 0.7398], ["O", 0.16, 0.3257, 0.9299], ["O", 0.5799, 0.33, 0.9895], ["O", 0.5867, 0.9028, 0.0518], ["La", 0.3085, 0.9448, 0.3461], ["La", 0.5896, 0.1392, 0.3711], ["Al", 0.8992, 0.571, 0.1825], ["O", 0.4626, 0.5435, 0.0093], ["O", 0.3141, 0.3502, 0.5161], ["O", 0.1425, 0.3187, 0.1719], ["La", 0.233, 0.9523, 0.9171], ["O", 0.6222, 0.7108, 0.1461], ["O", 0.5311, 0.2281, 0.5694], ["La", 0.7926, 0.982, 0.6284]]}, "run_times": ["r²SCAN and HSE06 on the channel's crystal in our DFT code (8 atoms): 44 s on 16 vCPUs (Intel Xeon).", "melt, quench and vibrations of the glass with PET-MAD, 6 runs (105 atoms): 854 to 948 s each on 4 vCPUs (Intel Xeon).", "r²SCAN relaxation of the glass in our DFT code, 6 runs (105 atoms): 147 to 746 s each on 16 vCPUs (AMD EPYC, Intel Xeon).", "levels of the glass in our DFT code, once with HSE06 and twice with dielectric-dependent PBE0, 6 runs (105 atoms): 318 to 396 s each on 16 vCPUs (AMD EPYC, Intel Xeon).", "melt and quench of the insulator on the channel with PET-MAD, 10 runs (234 atoms): 1,223 to 1,320 s each on 16 vCPUs (AMD EPYC).", "r²SCAN relaxation of the stack in our DFT code, 10 runs (234 atoms): 222 to 521 s each on 16 vCPUs (AMD EPYC, Intel Xeon)."]}